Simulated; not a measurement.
{"formula": "HfNb2C2", "space_group": "Immm", "property": "optical response and colour of a metal", "method": {"name": "r²SCAN", "program": "dft", "known_error": "In our tests on 21 metals, its reflectance near 633 nm missed the measured one by 4 percentage points in the median, but by 19 to 28 in copper, TiN and AuAl₂, and in an earlier test by 38 in VN."}, "notes": ["The spectrum is that of independent particles, without local fields or spin–orbit coupling. The free electrons' damping isn't calculated, but taken as 0.1 eV. The transitions between bands are smeared by 0.1 eV, and their lifetimes, which would smooth peaks and dips, are left out.", "A reflectance is a flat surface's at normal incidence, and the colour is that of its mirror reflection in daylight. They and ε are means over polarisations. The film is free-standing and has that mean ε, and the sunlight is AM1.5G. The sphere is far smaller than the wavelength, and a value for a range is a mean over photon energy.", "The lowest plasmon is taken as the first energy at which ε₁ rises through zero with an ε₂ under 2, or under 5 if that zero is sharp. The strongest peak of energy loss can lie far higher. Over 8 eV ε₁ often grazes zero, so the plasmon can be many eV wide, and another zero could have counted. Its energy hasn't been tested against measurement."], "structure": {"cell": {"a": 3.224, "b": 4.368, "c": 9.864}, "sites": [["Hf", "2a", 0, 0, 0], ["Nb", "4i", 0, 0, 0.3148], ["C", "4j", 0.5, 0, 0.1655]], "relaxed_in": "r²SCAN", "starting_structure": "a calculated one from the Alexandria database"}, "values": {"unscreened_plasma_energy_of_free_electrons_eV": 4.15, "least_unscreened_plasma_energy_over_polarisations_eV": 2.57, "polarisation_of_plasmon_and_onset": "along a", "lowest_plasmon_eV": 11.79, "interband_onset_eV": null, "reflectance_percent": {"450 nm": 45, "550 nm": 46, "633 nm": 47, "650 nm": 47}, "permittivity_at_633_nm": {"ε1": 4.9, "ε2": 17}, "interband_ε2": {"0.5 eV": 43, "0.75 eV": 24, "1 eV": 23, "1.25 eV": 20, "1.5 eV": 18, "2 eV": 17, "3 eV": 14, "5 eV": 12}, "colour_CIELAB": {"L*": 73, "a*": 1, "b*": 1, "C*": 2}, "sunlight_absorbed_by_an_opaque_piece_percent": 48, "daylight_through_a_10_nm_film_percent": 28, "width_of_hyperbolic_range_eV": 0.0, "absorption_of_a_small_sphere_in_water_um2_per_um3": {"400 to 700 nm": 14, "700 to 1350 nm": 6.5}, "mean_interband_ε2_from_800_to_2500_nm": 23}, "ground_state": {"method": "r²SCAN", "program": "dft", "energy_above_hull_meV_per_atom": 45, "magnetic_order": "none"}, "notes_on_the_results": {"notes": ["The free electrons' plasma energy is 4.15 eV (4.9 along a, 4.5 along b and 2.6 along c). The plasmon is given for light polarised along a, where the crystal conducts best. That polarisation's ε₁ first rises through zero at 1.28 eV, but with an ε₂ of 16 that is too damped to count as a plasmon. The lowest zero that is sharp, or has little loss, is the plasmon at 11.79 eV.", "Up to 8 eV, the mean ε₂ of the transitions between bands has a local peak of 15 at 4.6 eV. For light polarised along a, the ε₂ of the transitions between bands is already over 1 at 0.3 eV, the lowest energy that is looked at, so no onset is given. A clear window, in which it stays under 1 just above the plasmon, is looked for only where the plasmon lies under 5 eV.", "At 633 nm, depending on the polarisation, it reflects 48% along a, 49% along b and 45% along c, a contrast of 4 points.", "The absorption of a small sphere of it in water has no strong, clear peak between 0.5 and 5 eV, but rises to 40 μm² per μm³ by 5 eV. The sphere's plasmon needs ε₁ near −3.5 and a small ε₂.", "From 5.26 eV to 6.13 eV, ε₁ is negative for one polarisation and positive for another, and that is the widest of several such stretches. But to count as hyperbolic it has to be larger in size than ε₂ in both, and no such range is 0.05 eV wide. Within that stretch it comes nearest at 5.53 eV, where ε is −0.16 + 8.2i along a, 2.3 + 10i along b and −1.9 + 9.1i along c."]}, "run_times": {"this_property": ["r²SCAN single point with independent-particle optics (5 atoms, 1,024 k-points, 38 empty bands): 4.4 min on 4 vCPUs (Intel Xeon)."]}}